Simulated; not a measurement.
{"formula": "K2Na4Co2O5", "space_group": "P4_2/mnm", "property": "refractive index and optical absorption", "method": {"name": "r²SCAN+U by independent particles, moved to HSE06's gap, without excitons, local fields, phonons or spin–orbit coupling", "program": "dft", "known_error": "We have no test on magnets, and in our tests on 54 other crystals with direct gaps over 1.2 eV, it missed the refractive index measured below the gap by 3% on average."}, "notes": ["In a magnet one shift for all transitions is crude, and those within an ion's own shell, which colour many such crystals, are missing.", "The onsets share the error of HSE06's gap. In our tests on 44 magnetic insulators of 3d metals, HSE06 missed the measured gap, mostly an edge of absorption, by 0.7 eV on average, and was usually too wide.", "The remaining notes are on the crystal's structure and ground state.", "In our tests on oxides, the gap in r²SCAN with a U missed measured ones by 0.5 eV on average, and was about as often too wide as too narrow.", "r²SCAN+U can choose the wrong magnetic order, or give one to a crystal that really has none."], "caution": "Some of these results are doubtful; see the notes after them.", "values": {"refractive_index_at_long_wavelengths": 1.76, "electronic_permittivity": 3.11, "refractive_index_at_589_nm": 1.82, "refractive_index_at_589_nm_by_polarisation": {"across c": 1.82, "along c": 1.83}, "birefringence_at_long_wavelengths": 0.018, "birefringence_at_589_nm": 0.011, "abbe_number": 17, "onset_of_direct_absorption_at_1_per_μm_eV": 3.51, "onset_above_band_gap_eV": 0.31, "onset_of_direct_absorption_at_10_per_μm_eV": 4.32, "direct_absorption_at_589_nm_per_μm": 0, "efficiency_of_an_ideal_solar_cell_0.5_μm_thick_by_direct_absorption_percent": 1.2}, "structure": {"cell": {"a": 6.289, "c": 10.316}, "sites": [["K", "4f", 0.3042, 0.3042, 0], ["Na", "4d", 0, 0.5, 0.25], ["Na", "4e", 0, 0, 0.2207], ["Co", "4g", 0.2139, 0.7861, 0], ["O", "2a", 0, 0, 0], ["O", "8j", 0.2158, 0.2158, 0.3358]], "relaxed_in": "r²SCAN+U (U = 2.3 eV on Co)", "starting_structure": "a measured one from the Crystallography Open Database"}, "ground_state": {"method": "r²SCAN+U", "program": "dft", "energy_above_hull_meV_per_atom": 0, "magnetic_order": "antiferromagnetic"}, "notes_on_the_results": {"notes": ["Every transition is moved up by 0.83 eV, which makes the least direct gap 3.21 eV, as in HSE06. That is also its band gap, to within 0.02 eV.", "The transition across r²SCAN+U's least direct gap, at Γ, is weak: its Kane energy 2|p|²/m is 0.04 eV, as a mean over polarisations (0.06 across c and 0.00 along c). That is summed over the 2 transitions within about 0.03 eV of the lowest. The first transition at that point whose mean Kane energy is 1 eV or more lies 1.96 eV higher.", "Direct absorption that is under 1 per μm, but can still matter in a thick piece, begins at the least direct gap of 3.21 eV.", "Some polarisation reaches 1 per μm at 3.42 eV, and at 3.76 eV all of them do, a spread of 0.34 eV. By axis, it is first reached at 3.45 eV across c and 3.76 eV along c.", "Up to 10 eV, the mean ε₂, smoothed, has 5 peaks, of which the lowest in energy and the most prominent are 2.6 at 4.5 eV, 3.5 at 5.0 eV, 3.0 at 5.8 eV and 3.1 at 6.6 eV.", "Sunlight (AM1.5G) offers 1.1 mA/cm² above the band gap of 3.19 eV, of which a film 500 nm thick on a mirror, with no reflection at its front, absorbs 0.5. With only the radiative loss of a perfect absorber with that gap, a film's efficiency would be 1.2%.", "The order of its spins splits polarisations that the given structure makes alike, so the spread of the onsets is unsure, and the birefringence may owe something to that order.", "The remaining notes are on the crystal's structure and ground state.", "The lowest calculated mixture of competing phases rests on the fitted energy of Co, with which that metal's compounds are usually off by 0.1 eV for each of its atoms, and seldom by over 0.3. Alloys and other metal-rich compounds of Co are left out in r²SCAN+U, and one of them might lower the mixture."]}, "run_times": {"this_property": ["HSE06 single point with band energies (26 atoms, 18 k-points, bands at 6 k-points, spin-polarised): 87 s on 16 vCPUs (AMD EPYC).", "r²SCAN+U single point with independent-particle optics, 2 runs (26 atoms, 100 k-points, spin-polarised): 97 s (1 k-point for the optics, 59 empty bands) and 21 min (104 empty bands) on 16 vCPUs (AMD EPYC).", "Together these used 6.4 vCPU-hours."]}}